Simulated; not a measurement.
{"formula": "Al4SiO8", "space_group": "C2/m", "property": "band gap under pressure", "method": {"name": "r²SCAN, from cells of slightly less and more volume with the shape and atoms relaxed, at 0 K", "program": "dft", "known_error": "In our tests of r²SCAN on nine mostly stiff crystals without moments, the gap's dE/d ln V was on average 1.0 eV from the measured one and its dE/dP 7 meV per GPa, though a soft crystal's error per GPa can be many times that."}, "notes": ["The remaining notes are on the crystal's structure and ground state.", "The gap in r²SCAN is typically 20 to 30% too narrow, by our tests."], "structure": {"cell": {"a": 11.779, "b": 2.854, "c": 9.036, "beta": 125.56}, "sites": [["Al", "4i", 0.2415, 0, 0.6399], ["Al", "4i", 0.4611, 0, 0.2804], ["Si", "2a", 0, 0, 0], ["O", "4i", 0.1116, 0, 0.6974], ["O", "4i", 0.1577, 0, 0.2116], ["O", "4i", 0.3558, 0, 0.5391], ["O", "4i", 0.4427, 0, 0.0728]], "relaxed_in": "r²SCAN", "starting_structure": "a calculated one from the Open Quantum Materials Database"}, "values": {"gap_slope_with_pressure_meV_per_GPa": 43.8, "gap_slope_with_log_volume_eV": -8.56, "least_direct_gap_slope_with_log_volume_eV": -8.74, "hydrostatic_bulk_modulus_GPa": 195}, "measured": ["Measured on Al4SiO8 (mullite, Pbam): bulk modulus 166.5 GPa (single crystal, 298 K, derived from single-crystal elastic constants, resonant ultrasound spectroscopy).", "Measured on Al4SiO8 (mullite, Pbam): bulk modulus 167.5 GPa (single crystal, 298 K, derived from single-crystal elastic constants, resonant ultrasound spectroscopy)."], "ground_state": {"method": "r²SCAN", "program": "dft", "energy_above_hull_meV_per_atom": 61, "band_gap_eV": 5.53, "magnetic_order": "none"}, "notes_on_the_results": {"notes": ["With 2% less and more volume (steps of 0.02 in ln V), and the shape and atoms relaxed, the pressure changes by +4.03 and −3.79 GPa, which is a bulk modulus of 195 GPa. Each 1% of volume changes a by 0.54%, b by 0.21% and c by 0.25%, and the angles too.", "The r²SCAN gap changes by +174 meV when squeezed and by −169 meV when stretched, so dE/d ln V is −8.56 eV and dE/dP is 43.8 meV per GPa.", "The least direct gap changes by +177 meV when squeezed and by −172 meV when stretched, so its dE/d ln V is −8.74 eV and its dE/dP is 44.7 meV per GPa."]}, "run_times": {"this_property": ["r²SCAN relaxation in a fixed cell, 7 runs (13 atoms, 300 k-points): from 6 s (2 steps) to 14 s (5 steps) on 16 vCPUs (AMD EPYC), summing to 71 s.", "r²SCAN single point with band energies, 3 runs (13 atoms, bands at 63 k-points): from 9 s (81 k-points) to 10 s (80 k-points) on 4 vCPUs (AMD EPYC), summing to 29 s.", "Together these used 21 vCPU-minutes."]}}